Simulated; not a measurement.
{"formula": "Ca3N2", "space_group": "P-3m1", "property": "spin–orbit splittings at the band edges", "method": {"name": "r²SCAN with spin–orbit coupling", "program": "dft", "known_error": "In our tests on 11 semiconductors with no atom heavier than tellurium, r²SCAN's split-off energies were typically 5% under the measured ones (in Carrier and Wei, arXiv:cond-mat/0403409), while its gaps are usually too narrow, and its spin splittings have had only one test against measurement (Sakano et al., arXiv:1205.3005)."}, "notes": ["The bands, and so the gap, were made self-consistent with spin–orbit coupling, with no atom moved.", "The crystal has an inversion, which with time reversal keeps every level twofold, so no band's spins are split.", "The remaining notes are on the crystal's structure and ground state.", "The gap in r²SCAN is typically 20 to 30% too narrow, by our tests."], "caution": "The crystal's structure or ground state is in some doubt; see the notes after the results.", "structure": {"cell": {"a": 3.881, "c": 6.566}, "sites": [["Ca", "1a", 0, 0, 0], ["Ca", "2d", "1/3", "2/3", 0.3393], ["N", "2d", "1/3", "2/3", 0.763]], "relaxed_in": "r²SCAN", "starting_structure": "a calculated one from the Alexandria database"}, "values": {"r²SCAN_gap_without_the_coupling_eV": 2.23, "r²SCAN_gap_with_the_coupling_eV": 2.23, "valence_top_at": "M", "conduction_bottom_at": "K", "valence_spin_splitting_meV": 0, "valence_spin_splitting_coefficient_α_eV_Å": 0, "conduction_spin_splitting_meV": 0, "conduction_spin_splitting_coefficient_α_eV_Å": 0}, "measured": ["Measured on Ca3N2 (α, anti-bixbyite, Ia-3): band gap 1.55 eV."], "ground_state": {"method": "r²SCAN", "program": "dft", "energy_above_hull_meV_per_atom": 87, "magnetic_order": "none"}, "notes_on_the_results": {"notes": ["Without the coupling, neither edge is a threefold level that lies clear of the other bands, so no split-off energy is given.", "The remaining notes are on the crystal's structure and ground state.", "The crystal lies 87 meV per atom above another structure of this formula, one from the Materials Project in space group Ia-3."]}, "run_times": {"this_property": ["r²SCAN+SOC single point with band energies (5 atoms, 144 k-points, with a search for the band edges over many further k-points): 4 s on 16 vCPUs (Intel Xeon)."]}}